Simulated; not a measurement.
{"formula": "CaZn2P2", "space_group": "P-3m1", "property": "relaxed structure and ground state", "method": {"name": "PBE0", "program": "dft", "in_general": "The crystal is relaxed with density functional theory in a plane-wave PAW code, using PBE0, a hybrid functional with a quarter of exact exchange, with spin. DFT starts from a learned potential's guess (PET-MAD or PET-OMat) where that lies near the starting structure, and from the starting structure too where the guess goes far. A few collinear magnetic orders are tried wherever a moment survives, and the relaxation keeps the starting symmetry unless such an order lowers it. All this is at 0 K, for perfectly ordered crystals, without zero-point energy, spin–orbit coupling, a Hubbard U or long-range dispersion forces. Here r²SCAN relaxes each crystal first and searches its magnetic orders. PBE0 then relaxes it again on a coarser k-mesh, and its energy is corrected to the usual mesh by the change that r²SCAN shows between the two. In HSE06, where we tested it, that leaves an error of about 2 meV per atom in an insulator, and up to 20 in a metal. Where both functionals give a crystal no moments and a gap of over 0.15 eV, and r²SCAN shows that the coarser mesh displaces its structure, that is corrected in the same way.", "caveats": ["PBE0 is meant for wide gaps. In our tests, those that it put under 5 eV were 0.5 eV too wide on average, though ZnO's and AgCl's were a little too narrow."]}, "structure": {"cell": {"a": 4.036, "c": 6.82}, "sites": [["Ca", "1a", 0, 0, 0], ["Zn", "2d", "1/3", "2/3", 0.3674], ["P", "2d", "1/3", "2/3", 0.738]], "relaxed_in": "PBE0", "starting_structure": "a measured one from the Crystallography Open Database", "before_relaxation": {"space_group": "P-3m1", "cell": {"a": 4.038, "c": 6.836}, "sites": [["Ca", "1a", 0, 0, 0], ["Zn", "2d", "1/3", "2/3", 0.3682], ["P", "2d", "1/3", "2/3", 0.7394]]}}, "values": {"volume_Å3_per_atom": 19.24, "density_g_per_cm3": 4.02, "formation_energy_eV_per_atom": -0.823, "band_gap_eV": 2.19, "least_direct_gap_eV": 2.51, "magnetic_order": "none"}, "measured": ["Measured at an unlisted temperature: a = 4.038 Å and c = 6.836 Å (Zeitschrift für Naturforschung B 32, 753, 1977; COD 7221217). The relaxed volume is 0.3% smaller. In the measured cell, the relaxed fractional coordinates put every atom within 0.01 Å of its measured place."], "notes_on_the_results": {"notes": ["Relaxed CaZn₂P₂: space group P-3m1, 5 atoms in the primitive cell, 19.24 Å³ per atom, 4.02 g/cm³", "Neighbours: Ca has 6 P at 2.94 Å [CaP₆ octahedron, angles 87 to 93°]. Zn has 4 P (3 at 2.44 and 1 at 2.53 Å) and 3 Zn at 2.95 Å [ZnP₄ tetrahedron]. P has 4 Zn (3 at 2.44 and 1 at 2.53 Å) and 3 Ca at 2.94 Å. The shortest Ca–Zn distance is 3.42 Å.", "Formation energy: −0.823 eV per atom, from fcc Ca (space group Fm-3m), hcp Zn (space group P6_3/mmc) and black P (space group Cmce; measured enthalpies usually start from red P or else from white P, which lies higher).", "Magnetism: no moments.", "r²SCAN had relaxed the crystal to 19.00 Å³ per atom.", "Band gap (PBE0): 2.19 eV, indirect, from Γ to M. The least direct gap is 2.51 eV, at Γ. On this structure r²SCAN's gap is 1.14 eV, and its least direct gap is 1.38 eV. PBE0 is meant for wide gaps. In our tests, those that it put under 5 eV were 0.5 eV too wide on average, though ZnO's and AgCl's were a little too narrow."]}, "run_times": {"this_calculation": ["r²SCAN single point, 4 runs (5 atoms): from 3 s (75 k-points) to 8 s (144 k-points, spin-polarised) on 4 vCPUs (AMD EPYC), summing to 22 s.", "r²SCAN relaxation (5 atoms, 144 k-points, 4 steps): 7 s on 4 vCPUs (AMD EPYC).", "PBE0 relaxation (5 atoms, 75 k-points, 5 steps): 14 s on 16 vCPUs (AMD EPYC).", "r²SCAN single point with band energies, 2 runs (5 atoms, 144 k-points): 3 s (bands at 12 k-points) and 5 s (bands at 82 k-points) on 4 vCPUs (AMD EPYC).", "PBE0 single point with band energies (5 atoms, 196 k-points, bands at 1 k-point): 26 s on 16 vCPUs (AMD EPYC).", "Together these used 13 vCPU-minutes."]}}